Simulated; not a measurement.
{"formula": "HfZnAl", "space_group": "P6_3/mmc", "property": "electric field gradients and quadrupole couplings", "method": {"name": "r²SCAN", "program": "dft", "known_error": "In our tests on 74 crystals, 83 quadrupole couplings of various elements lay typically 10% from the measured ones, and within 25% four times in five, though small ones can be far off."}, "notes": ["The gradients are for atoms at rest. Vzz is the tensor's principal value of largest size. A coupling is the size of eQVzz/h, for the isotope's tabulated quadrupole moment Q (Stone, IAEA, INDC(NDS)-0833, 2021).", "Spin–orbit coupling is left out, which can move the gradients at and beside Hf. In our tests it moved some heavy elements' by next to nothing, and Bi's in Bi₂Se₃ by over half."], "caution": "Some of these results are doubtful; see the notes after them.", "structure": {"cell": {"a": 4.319, "c": 6.273}, "sites": [["Hf", "2a", 0, 0, 0], ["Zn", "2c", "1/3", "2/3", 0.25], ["Al", "2d", "1/3", "2/3", 0.75]], "relaxed_in": "r²SCAN", "starting_structure": "a calculated one from the Open Quantum Materials Database"}, "values": {"sites": {"Hf": {"Vzz_1e21_V_per_m2": -30.3, "asymmetry": 0.0, "isotope": "177Hf", "quadrupole_coupling_size_MHz": 2470, "highest_NQR_line_MHz": 529}, "Zn": {"Vzz_1e21_V_per_m2": 2.36, "asymmetry": 0.0, "isotope": "67Zn", "quadrupole_coupling_size_MHz": 6.96, "highest_NQR_line_MHz": 2.09}, "Al": {"Vzz_1e21_V_per_m2": 1.97, "asymmetry": 0.0, "Vzz_axis": "along c", "isotope": "27Al", "quadrupole_coupling_size_MHz": 6.97, "highest_NQR_line_MHz": 2.09}}}, "ground_state": {"method": "r²SCAN", "program": "dft", "energy_above_hull_meV_per_atom": 23, "magnetic_order": "none"}, "notes_on_the_results": {"notes": ["By Löwdin's projections, Al's p orbital along the axis of Vzz holds 0.93 electrons, and the two across it 0.99 each on average. These counts move charge from anions to cations, so they compare only between sites with like neighbours, and to about 0.03 electron. In our tests an imbalance of under 0.2 electron followed the gradient poorly.", "At Hf and Zn, a coarser mesh of k-points may change the gradient by up to a quarter, or by 0.04 × 10²¹ V/m² where it is small.", "The remaining notes are on the crystal's structure and ground state.", "The crystal's relaxation began in space group Pnma with 12 atoms in the primitive cell, and ended within 0.03 Å of the higher symmetry of space group P6_3/mmc.", "The crystal lies 23 meV per atom above another structure of this formula, one from the Materials Project in space group Imma."]}, "run_times": {"this_property": ["r²SCAN single point with electric field gradients, 2 runs (6 atoms): 24 s (2,250 k-points) and 38 s (4,693 k-points) on 4 vCPUs (Intel Xeon).", "r²SCAN single point (6 atoms, 1,152 k-points): 21 s on 4 vCPUs (Intel Xeon).", "Together these used 5.5 vCPU-minutes."]}}